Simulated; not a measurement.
{"material": "amorphous Bi₆₀La₂₅Nb₁₅ oxide", "family": "optical oxide films and glasses", "design": {"base": "Bi", "second": "Nb", "second_percent": 15, "third": "La", "third_percent": 25, "fourth": null, "fourth_percent": 0}, "nominal_atomic_percent": {"Bi": 22.64, "La": 9.43, "Nb": 5.66, "O": 62.26}, "method": "One cell of this glass, which learned potentials quenched from the melt and DFT then relaxed. One cell's values scatter about the glass's. Springs kept the hot anions from pairing. So fast a quench leaves more disorder than a real glass has, and the composition may really crystallise or unmix. VASP then calculated the cells in r²SCAN+rVV10 at one k-point, without spin. A cell counts as relaxed if no force is over 0.15 eV/Å. A learned potential proposes how the ions follow a strain or a field, and directions in which it slides are pinned. That can leave one cell's modulus a fifth too high. The moduli are Voigt's averages, an upper bound. Neighbours are counted within 1.32 times the cation's usual distance to its three nearest anions, and their means are over the cations. The mean bond length averages each kind of bond's median. The formation energy is from the elements' crystals and molecules, whose runs had their own cutoff and k-meshes, with no correction. The electrons' responses are plain r²SCAN's. The spectrum is of independent electrons on a finer mesh, with the empty bands raised by HSE06's shift. Tauc's line is fitted where α is 30,000 to 200,000 per cm, and no gap is given where it ends well below the cells' lowest transitions. The index is at 633 nm, from ε∞ in a finite field, with that spectrum's dispersion.", "check_against_measurements": {"summary": "Against measurements on dense films and bulk glasses of oxides and oxynitrides, this method's mean error, and its root-mean-square error in a change, were: density 1% low and 5% (45 cases); Young's modulus 18% low and 21% (29 cases); index 1% high and 3% (34 cases); dielectric constant κ 3% low and 37% (76 cases); Tauc gap 13% low and 23% (31 cases, and 1 with no value). Over amorphous materials of all sorts, they were 1% high and 2% for 50 bond lengths, and 1% high and 13% for 53 coordination numbers. No formation energy or thermal conductivity was compared.", "properties": {"density": {"bar": "met", "least_change_taken_as_resolved": "12%"}, "Young's modulus": {"bar": "missed, with an error in a change of 21% (23% among films), against a bar of 11% and 64% for predicting no change", "least_change_taken_as_resolved": "26%"}, "refractive index": {"bar": "missed, with an error in a change of 4.1% among films, against a bar of 3.5% and 19% for predicting no change", "least_change_taken_as_resolved": "7%"}, "dielectric constant κ": {"bar": "missed, with an error in a change of 37% (45% among films), against a bar of 15% and 90% for predicting no change", "least_change_taken_as_resolved": "57%"}, "Tauc gap": {"bar": "missed, with an error in a change of 23%, against a bar of 9% and 39% for predicting no change", "least_change_taken_as_resolved": "26%"}, "mean bond length": {"bar": "missed, with an error in a change of 2.7% among films, against a bar of 2% and 22% for predicting no change", "least_change_taken_as_resolved": "4%"}, "mean coordination number": {"bar": "missed, with an error in a change of 13% (15% among films), against a bar of 10% and 69% for predicting no change", "least_change_taken_as_resolved": "17%"}}}, "atoms_in_the_cell": {"Bi": 23, "La": 9, "Nb": 6, "O": 63}, "density_g_per_cm3": 6.896, "youngs_modulus_gpa": 42.237, "mean_coordination": 5.421, "mean_bond_length_angstrom": 2.282, "formation_energy_ev_per_atom": -2.178, "bulk_modulus_gpa": 31.959, "shear_modulus_gpa": 16.502, "failures": [], "structure_from_the_learned_potential": {"cubic_cell_side_angstrom": 12.384, "positions_angstrom": {"Bi": [[1.348, 7.899, 0.196], [8.086, 8.706, 2.564], [12.157, 0.849, 3.673], [2.734, 4.53, 10.894], [4.79, 7.039, 1.064], [8.895, 2.529, 4.949], [1.732, 0.549, 12.195], [9.083, 2.481, 10.553], [12.132, 11.905, 6.79], [8.473, 12.363, 0.812], [10.382, 8.767, 8.155], [11.624, 5.881, 10.589], [7.427, 6.227, 4.677], [2.732, 6.406, 4.137], [2.667, 1.106, 8.623], [11.126, 4.541, 3.333], [12.104, 2.711, 8.799], [7.347, 9.493, 11.088], [9.054, 11.098, 5.302], [6.987, 9.008, 7.318], [5.28, 4.001, 2.97], [5.233, 10.94, 1.44], [11.814, 7.893, 4.153]], "La": [[5.112, 12.379, 6.141], [4.444, 4.805, 6.97], [7.531, 5.831, 9.214], [8.191, 4.503, 0.994], [5.086, 1.925, 11.993], [2.618, 9.286, 6.926], [1.074, 5.717, 7.5], [4.071, 10.914, 10.282], [8.016, 11.995, 8.849]], "Nb": [[5.754, 2.38, 8.834], [10.499, 7.299, 1.164], [2.175, 2.617, 5.067], [4.402, 7.172, 9.637], [10.117, 5.693, 6.942], [4.964, 9.302, 4.479]], "O": [[9.894, 11.685, 7.201], [8.605, 9.539, 9.093], [4.435, 0.814, 9.719], [3.174, 5.73, 9.006], [2.893, 7.759, 1.562], [3.11, 4.328, 4.783], [5.47, 6.575, 8.124], [10.929, 2.203, 4.662], [6.0, 3.553, 0.974], [6.549, 3.92, 8.159], [8.485, 4.45, 10.894], [1.106, 2.711, 3.53], [6.412, 8.122, 5.204], [3.581, 8.772, 9.166], [6.74, 5.559, 2.667], [5.775, 5.119, 5.149], [11.251, 2.775, 10.678], [4.236, 2.368, 7.559], [5.267, 9.796, 12.023], [10.497, 5.396, 1.093], [8.8, 2.118, 0.176], [9.713, 6.787, 8.713], [11.269, 11.609, 4.879], [8.242, 5.688, 6.853], [2.793, 6.782, 6.361], [10.138, 9.018, 2.146], [3.668, 12.156, 0.094], [8.419, 11.584, 11.255], [7.434, 10.272, 1.382], [12.382, 7.633, 1.863], [10.318, 4.72, 5.358], [5.394, 8.583, 2.713], [3.138, 8.97, 4.561], [6.826, 1.692, 10.288], [8.483, 7.252, 1.035], [8.332, 0.571, 4.488], [7.258, 11.005, 6.673], [9.054, 8.721, 6.49], [2.617, 2.332, 11.763], [1.819, 12.111, 10.288], [0.241, 6.997, 9.165], [10.348, 6.631, 3.388], [6.163, 7.424, 10.424], [9.08, 3.622, 3.097], [5.348, 11.061, 4.078], [0.447, 9.971, 6.775], [1.038, 4.144, 9.475], [4.832, 9.857, 6.403], [11.022, 4.433, 8.052], [4.708, 3.518, 10.157], [1.499, 3.314, 6.721], [10.987, 7.676, 11.794], [11.355, 7.023, 6.443], [1.039, 0.783, 5.335], [6.4, 0.286, 0.827], [6.263, 10.546, 9.534], [0.615, 6.15, 4.372], [3.727, 6.72, 11.4], [3.95, 5.381, 2.169], [3.68, 1.553, 4.927], [6.598, 1.068, 7.651], [3.23, 11.733, 7.634], [0.968, 5.946, 11.919]]}}, "structure_relaxed_by_dft": {"cubic_cell_side_angstrom": 12.244, "positions_angstrom": {"Bi": [[1.452, 7.796, 0.083], [7.915, 8.619, 2.679], [12.073, 0.882, 3.511], [2.654, 4.491, 10.924], [4.795, 6.965, 1.048], [8.82, 2.445, 5.043], [1.559, 0.491, 11.942], [8.987, 2.466, 10.548], [11.978, 11.792, 6.737], [8.318, 12.217, 0.961], [10.43, 8.573, 8.062], [11.404, 5.769, 10.51], [7.5, 5.862, 4.459], [2.72, 6.434, 3.933], [2.728, 1.13, 8.402], [11.422, 4.556, 3.303], [12.059, 2.574, 8.861], [7.295, 9.317, 11.054], [8.885, 11.004, 5.261], [7.014, 8.801, 7.238], [5.137, 3.938, 2.938], [5.074, 10.765, 1.487], [11.577, 8.011, 3.883]], "La": [[5.258, 0.07, 5.996], [4.4, 4.751, 6.854], [7.484, 5.778, 9.112], [8.025, 4.433, 1.056], [4.968, 1.858, 11.855], [2.584, 9.224, 6.767], [1.118, 5.718, 7.52], [4.022, 10.75, 10.148], [7.984, 11.779, 8.837]], "Nb": [[5.787, 2.343, 8.739], [10.313, 7.216, 1.11], [2.169, 2.697, 5.023], [4.329, 7.1, 9.53], [10.132, 5.465, 6.855], [5.027, 9.166, 4.5]], "O": [[9.792, 11.674, 7.13], [8.593, 9.328, 9.044], [4.467, 0.729, 9.552], [3.166, 5.627, 8.968], [2.864, 7.771, 1.619], [3.147, 4.32, 4.59], [5.417, 6.517, 8.018], [10.414, 2.137, 3.651], [5.857, 3.567, 0.843], [6.597, 3.877, 8.084], [8.389, 4.467, 10.854], [0.944, 2.953, 3.544], [6.456, 8.004, 5.127], [3.516, 8.68, 8.986], [6.442, 5.657, 2.492], [5.739, 4.935, 5.03], [11.231, 2.458, 10.739], [4.382, 2.256, 7.327], [5.186, 9.632, 11.908], [10.327, 5.356, 0.972], [8.674, 2.132, 0.327], [9.661, 6.596, 8.604], [11.106, 11.638, 4.784], [8.286, 5.478, 6.655], [2.755, 6.722, 6.278], [10.05, 8.946, 2.304], [3.511, 11.961, 0.052], [8.343, 11.435, 11.248], [7.298, 10.172, 1.413], [12.206, 7.633, 1.76], [10.612, 4.436, 5.324], [5.382, 8.466, 2.648], [3.164, 8.901, 4.478], [6.818, 1.644, 10.235], [8.332, 7.266, 1.044], [7.825, 0.613, 4.668], [7.204, 10.832, 6.67], [9.094, 8.744, 6.355], [2.49, 2.304, 11.627], [1.726, 11.992, 9.997], [0.24, 6.984, 9.183], [10.2, 6.531, 3.332], [6.056, 7.228, 10.408], [8.054, 3.763, 3.569], [5.532, 10.888, 4.026], [0.351, 9.806, 6.586], [0.998, 4.142, 9.534], [4.854, 9.716, 6.368], [10.894, 4.235, 8.115], [4.631, 3.394, 9.96], [1.82, 3.441, 6.748], [10.774, 7.626, 11.599], [11.287, 6.879, 6.451], [0.802, 1.133, 5.384], [6.237, 0.306, 0.925], [6.219, 10.32, 9.445], [0.588, 6.084, 4.103], [3.481, 6.858, 11.285], [3.758, 5.319, 2.079], [3.546, 1.521, 4.757], [6.714, 1.046, 7.592], [3.198, 11.616, 7.376], [0.919, 5.796, 11.87]]}}, "run_times": ["melt and quench on the learned potential PET-MAD-S 1.6 (with VASP's single points, to correct its pressure), 6 runs (100 to 101 atoms): 8,491 to 12,543 s each on 4 vCPUs (AMD EPYC).", "r²SCAN+rVV10 relaxation in VASP, 6 runs (100 to 101 atoms): 904 to 7,524 s each on 16 vCPUs (AMD EPYC).", "r²SCAN response to a field in VASP, with no result: 10,366 s on 16 vCPUs (AMD EPYC).", "r²SCAN+rVV10 elastic constants in VASP, 6 runs (100 to 101 atoms): 1,326 to 3,163 s each on 16 vCPUs (AMD EPYC).", "HSE06 levels in VASP, 4 runs (100 to 101 atoms): 347 to 455 s each on 16 vCPUs (AMD EPYC, Intel Xeon).", "r²SCAN optical spectrum in VASP, 4 runs (100 to 101 atoms): 1,010 to 1,604 s each on 16 vCPUs (AMD EPYC).", "r²SCAN response to a field in VASP, 3 runs (100 to 101 atoms): 3,308 to 4,959 s each on 16 vCPUs (AMD EPYC).", "r²SCAN response to a field in VASP (again, by damped steps, as the Born charges had missed their sum rule), 3 runs (100 to 101 atoms): 2,358 to 4,438 s each on 16 vCPUs (AMD EPYC, Intel Xeon).", "r²SCAN+rVV10 force constants in VASP, 3 runs (100 to 101 atoms): 829 to 1,849 s each on 16 vCPUs (AMD EPYC)."]}